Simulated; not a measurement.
{"formula": "C14H16F2O2", "space_group": "P-1", "property": "spin–orbit splittings at the band edges", "method": {"name": "r²SCAN with spin–orbit coupling", "program": "dft", "known_error": "In our tests on 11 semiconductors with no atom heavier than tellurium, r²SCAN's split-off energies were typically 5% under the measured ones (in Carrier and Wei, arXiv:cond-mat/0403409), while its gaps are usually too narrow, and its spin splittings have had only one test against measurement (Sakano et al., arXiv:1205.3005)."}, "notes": ["The bands, and so the gap, were made self-consistent with spin–orbit coupling, with no atom moved.", "The crystal has an inversion, which with time reversal keeps every level twofold, so no band's spins are split.", "Coordinates of k are in the reciprocal axes of the conventional cell.", "The remaining notes are on the crystal's structure and ground state.", "In a crystal of molecules, the gap in r²SCAN+rVV10 was typically 35 to 45% narrower than by G₀W₀ in our tests."], "values": {"r²SCAN_gap_without_the_coupling_eV": 4.4, "r²SCAN_gap_with_the_coupling_eV": 4.4, "valence_top_at": "zone-boundary point k = (0, 0.5, 0)", "conduction_bottom_at": "near k = (0.52, 0.12, 0.19)", "valence_spin_splitting_meV": 0, "valence_spin_splitting_coefficient_α_eV_Å": 0, "conduction_spin_splitting_meV": 0, "conduction_spin_splitting_coefficient_α_eV_Å": 0}, "structure": {"cell": {"a": 6.243, "b": 8.544, "c": 12.369, "alpha": 67.03, "beta": 79.58, "gamma": 76.34}, "sites": [["C", "2i", 0.012, 0.0356, 0.1887], ["C", "2i", 0.0262, 0.891, 0.2924], ["C", "2i", 0.1343, 0.2127, 0.6711], ["C", "2i", 0.1619, 0.9226, 0.8803], ["C", "2i", 0.1656, 0.7706, -0.0057], ["C", "2i", 0.2634, 0.4738, 0.2058], ["C", "2i", 0.2795, 0.623, 0.761], ["C", "2i", 0.3092, 0.1703, 0.7389], ["C", "2i", 0.3229, 1.0265, 0.8435], ["C", "2i", 0.3357, 0.3686, 0.3292], ["C", "2i", 0.3475, 0.8023, 0.5468], ["C", "2i", 0.3477, 0.4728, 0.8451], ["C", "2i", 0.4138, 0.6079, 0.1423], ["C", "2i", 0.43, 0.7326, 0.6689], ["H", "2i", 0.0769, 0.6771, 0.9899], ["H", "2i", 0.0822, 0.8138, 0.0666], ["H", "2i", 0.0918, 0.5385, 0.2175], ["H", "2i", 0.1337, 0.1191, 0.1624], ["H", "2i", 0.1245, 0.3246, 0.5899], ["H", "2i", 0.1611, 0.8607, 0.3456], ["H", "2i", 0.1037, 0.6734, 0.756], ["H", "2i", 0.1856, 0.8854, 0.5477], ["H", "2i", 0.2289, 0.4001, 0.9085], ["H", "2i", 0.331, 0.6962, 0.5223], ["H", "2i", 0.3642, 0.7092, 0.1807], ["H", "2i", 0.4039, 0.3584, 0.0929], ["H", "2i", 0.435, 0.2505, 0.7096], ["H", "2i", 0.435, 0.8425, 0.6929], ["H", "2i", 0.4598, 0.9933, 0.8961], ["H", "2i", 0.4611, 0.8777, 0.4799], ["O", "2i", 0.2669, 0.364, 0.1452], ["O", "2i", 0.388, 0.6889, 0.019], ["F", "2i", 0.1893, 0.2596, 0.3918], ["F", "2i", 0.3119, 0.4833, 0.3866]], "relaxed_in": "r²SCAN+rVV10", "starting_structure": "a measured one from the Crystallography Open Database"}, "ground_state": {"method": "r²SCAN+rVV10", "program": "dft", "energy_above_hull_meV_per_atom": 203, "magnetic_order": "none"}, "notes_on_the_results": {"notes": ["Without the coupling, neither edge is a threefold level that lies clear of the other bands, so no split-off energy is given.", "The remaining notes are on the crystal's structure and ground state.", "Its volume ends 6% smaller than in the measured structure from which it began. The calculation leaves out thermal and zero-point expansion."]}, "run_times": {"this_property": ["r²SCAN single point, 2 runs (68 atoms): 13 s (18 k-points) and 25 s (72 k-points) on 16 vCPUs (Intel Xeon).", "r²SCAN single point with band energies, 3 runs (68 atoms, 18 k-points): from 31 s (bands at 30 k-points) to 48 s (bands at 111 k-points) on 16 vCPUs (Intel Xeon), summing to 2.1 min.", "r²SCAN+SOC single point with band energies (68 atoms, 18 k-points, with a search for the band edges over many further k-points): 45 s on 16 vCPUs (Intel Xeon).", "Together these used 55 vCPU-minutes."]}}